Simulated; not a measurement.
{"formula": "NaCu2(SeO4)2(OH)2", "space_group": "C2/m", "property": "magnetic ground state among collinear orders", "method": {"name": "r²SCAN", "program": "dft", "known_error": "On insulators without a U in our tests, it told rightly whether a magnet has a net moment or is an antiferromagnet in 124 of 135, missed measured ordered moments by 0.4 μB on average, and gave an order to 9 of 22 that really have none. Its competing phases and elements may have used any of our builds. Put on one zero, their energies agreed within 0.13 meV per atom in nine of ten, but about one magnetic run in fifty ended in another state."}, "notes": ["The moments are spins alone, and a site's is that within a sphere whose radius is about 0.4 of its atom's shortest bond.", "A label such as O1 counts that element's sites, in the structure's order."], "caution": "Some of these results are doubtful; see the notes after them.", "values": {"magnetic_order": "ferromagnetic", "kind_of_order_is_decided_in_this_method": false, "net_moment_μB_per_formula_unit": 1.0, "magnetisation_T": 0.06, "site_moments_μB": {"Cu": [0.65, 0.03], "O1": 0.04, "O4": [0.05, 0.0]}, "list_of_orders_from_another_structure_or_filling": [{"order": "spins opposed in none of the Cu–Cu pairs at 3.12 Å, all at 4.69 Å, all at 5.64 Å and none at 6.63 Å", "energy_meV_per_magnetic_atom": -0.1}, {"order": "parallel spins", "energy_meV_per_magnetic_atom": 0}, {"order": "spins opposed in none of the Cu–Cu pairs at 3.12 Å, none at 4.69 Å, none at 5.64 Å and all at 6.63 Å", "energy_meV_per_magnetic_atom": 0.1}, {"order": "spins opposed in none of the Cu–Cu pairs at 3.12 Å, all at 4.69 Å, all at 5.64 Å and all at 6.63 Å", "energy_meV_per_magnetic_atom": 1.5}, {"order": "spins opposed in all of the Cu–Cu pairs at 3.12 Å, all at 4.69 Å, none at 5.64 Å and none at 6.63 Å", "energy_meV_per_magnetic_atom": 102}]}, "structure": {"cell": {"a": 9.378, "b": 6.237, "c": 7.801, "beta": 121.89}, "sites": [["Na", "2a", 0, 0, 0], ["Cu", "4f", 0.25, 0.25, 0.5], ["H", "4i", 0.2112, 0, 0.698], ["Se", "4i", 0.4151, 0, 0.1946], ["O", "4i", 0.1718, 0, 0.5538], ["O", "4i", 0.2759, 0, 0.9558], ["O", "4i", 0.3194, 0, 0.3201], ["O", "8j", 0.0364, 0.2813, 0.2493]], "relaxed_in": "r²SCAN", "starting_structure": "a calculated one from the Materials Project"}, "ground_state": {"method": "r²SCAN", "program": "dft", "energy_above_hull_meV_per_atom": 26}, "notes_on_the_results": {"notes": ["By their coarse meshes of k-points, the list's energies can be several meV off.", "The runs in the list of orders had another structure, spin state or filling of the orbitals than the ground state, so their energies don't measure the coupling of its spins.", "The magnetic order is undecided, since an order that lay near or below parallel spins in rougher runs has no final run on this structure. The values are for the lowest that has one.", "This is the lowest state found from 12 collinear starts. The list's distances and energies, per magnetic atom, are from rougher runs with fewer k-points, on the structure to which parallel spins first relaxed. With the two compared states relaxed and with the full k-points, the best other state (spins opposed in half of the pairs at 5.64 Å) lies 7.5 meV per magnetic atom higher. The list leaves out further states. The atoms that count as magnetic here are half of the Cu.", "Parallel spins end 56 meV per magnetic atom lower from a later start than from their first one, which may come from another structure, other moments or another filling of the orbitals.", "A distortion to a lower symmetry strains the crystal by up to 1.2% and shifts atoms by up to 0.06 Å, which is averaged out in the structure that is given. Before that averaging, half of Cu has 6 O (2 at 1.90, 2 at 1.98 and 2 at 2.38 Å) and half has 6 O (2 at 1.82, 2 at 1.88 and 2 at 2.43 Å).", "Another order, which lay 0.1 meV per magnetic atom below parallel spins in the rougher runs, has no final run on this state's structure. So their lead may be smaller.", "Without a U, the gap in r²SCAN of a compound with moments on an open d shell can be several times too narrow."]}}